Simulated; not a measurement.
{"material": "amorphous SiO₂/largely crystalline HfO₂ with an oxide layer of 50% Gd and 50% Nb", "family": "dipole layers between amorphous silica and largely crystalline hafnia", "design": {"dopant": "Nb", "codopant": "Gd", "share": 50}, "added_cations_1e14_per_cm2": {"Gd": 3.63, "Nb": 3.63}, "method": "Learned potentials made this structure. NEP89 quenched the two films, and PET-MAD relaxed them, and then, with every mass set to 25 u, melted the middle of the stack at 5000 K, held it at 3200 K for 4.5 ps, cooled it to 1400 K in 9 ps and then to 100 K, and relaxed it. r²SCAN in VASP at 420 eV (PAW, Γ point, dipole correction) then relaxed it for up to 12 steps, towards 0.12 eV/Å. Atoms tagged 0 stayed where the potentials put them, and those tagged 2 moved as one body. A threshold shift is the vacuum step of a blank, which is the same stack with a layer of HfO₂, less this stack's. The learned potential is poor for open 4f shells, so it melted Y in place of Gd, and only the DFT relaxation tells the two apart. There Gd is trivalent, with its 4f electrons held in the core, so their levels are left out of the gap. Our DFT code has no PAW file of Eu, Gd or Yb with 4f in the core, so VASP calculated these cells. The undoped ones are our DFT code's.", "check_against_measurements": "This method missed its check: for six elements, differences between mean shifts were 0.32 V off, where 0.25 was allowed and predicting no change gives 0.44. That supports a large change's direction, and not its size. The other quantities are unchecked. Measured with Gd alone, in other stacks: about −0.35 V from a cap of unknown dose, though +0.11 V without the gate's silicon overlayer (Caraveo-Frescas et al., Applied Physics Letters, 2012). No measured shift was compared for Nb.", "limits": "There is no silicon channel, gate metal or fixed charge, and the layer was put at the interface by hand. The potentials have no explicit long-range electrostatics. PET-MAD's energies favour large dipoles more than r²SCAN's do, so it probably exaggerates differences between layers. The slab's free faces can set its gap. The melt's height is fixed by an assumed volume for each oxide, which the added thickness mostly repeats.", "note": "This is one small glass. Its step scatters from glass to glass by 0.6 to 1.2 V, depending on the layer, so only the mean of many is a prediction. A state's shares are of its weight inside VASP's PAW spheres, and another division would give other shares.", "zero_of_the_shifts": "The blank only adds HfO₂ to HfO₂, which should shift nothing, yet its vacuum step lies 0.26 ± 0.05 V from that of the stack with no layer, for an unknown cause. So the zero of these shifts is unsure by about that much, and those from the blank were mostly more negative than the measured ones. This layer's mean shift is negative from the blank and positive from the stack with no layer, so the calculation doesn't show which way it moves a threshold.", "threshold_shift_of_all_cells_V": {"mean": -0.213, "standard_error": 0.074, "cells": 127, "mean_from_the_stack_with_no_layer": 0.05}, "r2SCAN": {"vacuum_step_hafnia_less_silica_eV": 0.926, "slab_gap_eV": 2.726, "highest_filled_state_shares": {"O": 0.95, "Si": 0.0, "Hf": 0.05, "Nb": 0.0, "Gd": 0.0}, "lowest_empty_state_shares": {"O": 0.13, "Si": 0.01, "Hf": 0.02, "Nb": 0.82, "Gd": 0.02}, "threshold_shift_V": -2.216, "largest_force_left_eV_per_angstrom": 0.142, "dopants": {"Gd": {"effective_coordination_number": 5.03, "oxygen_bond_angstrom": 2.267, "share_of_its_oxygens_on_Si": 0.53, "share_of_its_oxygens_on_Hf": 0.42}, "Nb": {"effective_coordination_number": 4.9, "oxygen_bond_angstrom": 1.954, "share_of_its_oxygens_on_Si": 0.15, "share_of_its_oxygens_on_Hf": 0.75}}, "Si_O_Si_bridges": 43, "oxygens_on_one_Si": 10, "O_O_bonds": 0}, "structure_from_the_learned_potentials": {"cell_angstrom": [10.5, 10.5, 29.0], "elements": "O O O Si O Si Si Si Si O O O Si O O Si O O Si O Si O O Si O Si O Si O Si O O O O O Si O O Si O Si O O O O O O Si O O O O O O O Si O Si Si Si Si O Si O O O O O Si O O O O Hf O Hf Hf O O O O O O O O O Hf Hf O O O Hf O Hf O O O O Hf O Hf O O O Hf O Hf Hf O O O O Hf Hf Hf O Hf Hf O Hf O O O Hf Hf Hf O O O Hf O Hf O O O O O O O O Hf O O O Nb O Gd O Nb O Nb Gd O O Nb O O O O O O Gd Gd O O O O O", "tags": "101001111001011111000011000010001111110101010010000100011110101101010100221221221222211121211122222122112111212212211112111122121221112121111222111111111111111111111111", "positions_angstrom": [[3.859, 5.67, 9.252], [8.64, 5.703, 7.313], [2.279, 9.831, 9.046], [5.654, 4.928, 6.504], [6.681, 10.021, 8.613], [5.932, 0.906, 8.93], [3.993, 7.663, 12.335], [1.476, 4.119, 11.946], [1.218, 4.611, 9.005], [6.353, 4.644, 7.95], [8.553, 8.902, 7.195], [4.003, 6.811, 18.411], [1.719, 0.686, 8.294], [8.29, 0.553, 12.146], [9.38, 6.082, 11.176], [9.354, 10.297, 11.228], [4.566, 0.375, 9.61], [0.238, 0.562, 11.538], [2.967, 1.622, 5.725], [2.766, 3.223, 5.414], [8.082, 9.222, 8.693], [2.188, 3.916, 7.783], [8.14, 7.781, 9.46], [1.614, 1.28, 11.154], [8.873, 7.211, 5.166], [7.969, 4.474, 8.16], [9.904, 9.843, 5.154], [2.728, 4.519, 6.368], [1.918, 4.671, 10.478], [0.227, 0.651, 5.695], [0.451, 7.987, 6.536], [4.494, 1.259, 5.232], [8.162, 3.524, 11.744], [9.042, 10.203, 9.616], [7.93, 4.73, 9.731], [4.037, 6.833, 8.226], [1.492, 1.694, 9.563], [6.601, 6.31, 18.164], [8.563, 2.838, 5.772], [7.131, 7.348, 11.672], [8.208, 5.837, 5.743], [6.708, 1.834, 10.038], [2.876, 1.287, 7.319], [5.598, 3.855, 11.227], [8.455, 3.114, 7.386], [5.592, 3.574, 5.638], [5.251, 8.32, 13.175], [9.53, 8.482, 5.982], [0.432, 0.506, 7.311], [6.58, 5.996, 5.695], [1.726, 0.815, 5.033], [4.556, 6.167, 11.991], [4.114, 5.325, 6.629], [0.811, 6.047, 8.322], [7.326, 1.817, 5.357], [8.632, 7.472, 10.976], [2.794, 0.229, 11.461], [6.796, 7.869, 13.225], [3.434, 9.903, 10.23], [1.43, 6.865, 7.07], [6.746, 2.694, 11.457], [1.761, 5.754, 5.919], [9.282, 4.443, 10.833], [10.228, 4.024, 9.474], [8.563, 4.352, 5.087], [5.492, 7.375, 8.284], [5.712, 1.647, 7.471], [7.779, 4.929, 16.347], [5.797, 2.002, 5.9], [9.483, 8.684, 11.631], [2.737, 7.598, 7.7], [9.898, 2.016, 5.391], [8.1, 3.028, 22.153], [9.574, 10.027, 23.538], [1.415, 8.31, 20.356], [9.576, 3.027, 23.538], [1.736, 8.277, 22.435], [9.555, 4.556, 19.928], [0.37, 4.775, 23.906], [2.85, 6.527, 22.15], [8.509, 2.36, 14.986], [5.571, 6.529, 21.956], [8.429, 1.278, 23.967], [3.177, 4.777, 23.964], [8.098, 6.53, 22.154], [9.387, 8.417, 19.823], [5.49, 2.866, 19.77], [1.499, 6.552, 14.483], [0.369, 8.278, 23.909], [4.631, 4.681, 16.77], [5.57, 10.027, 21.957], [5.506, 10.186, 19.794], [4.294, 4.561, 19.513], [0.065, 6.456, 19.833], [0.323, 3.026, 21.95], [5.618, 1.277, 23.913], [2.852, 3.027, 22.15], [8.429, 8.279, 23.967], [4.324, 3.026, 23.54], [6.663, 8.117, 20.235], [6.987, 1.278, 22.442], [3.176, 1.278, 23.964], [4.392, 1.248, 19.369], [3.634, 9.313, 17.483], [6.988, 4.778, 22.44], [6.698, 3.135, 18.289], [5.395, 6.311, 19.853], [9.17, 8.203, 14.921], [0.32, 10.026, 21.951], [5.979, 4.767, 14.389], [0.321, 6.528, 21.951], [8.43, 4.78, 23.966], [5.213, 9.427, 16.179], [6.985, 8.279, 22.443], [1.739, 4.776, 22.435], [1.023, 1.296, 20.196], [2.868, 5.086, 17.871], [0.172, 9.99, 19.728], [0.726, 8.373, 15.161], [4.32, 10.027, 23.541], [9.123, 6.404, 18.402], [6.761, 1.204, 20.378], [3.761, 10.123, 15.109], [8.079, 4.559, 18.487], [1.738, 1.278, 22.434], [9.574, 6.528, 23.538], [6.321, 9.552, 18.026], [5.618, 4.776, 23.911], [0.757, 1.373, 16.273], [4.321, 6.526, 23.541], [5.573, 3.026, 21.956], [7.877, 8.042, 18.512], [6.811, 4.835, 20.296], [9.512, 3.008, 17.855], [3.176, 8.277, 23.962], [9.42, 0.258, 18.16], [0.369, 1.278, 23.906], [2.337, 5.76, 15.99], [1.789, 3.486, 18.126], [6.407, 0.367, 15.255], [0.56, 3.212, 19.635], [2.848, 10.028, 22.151], [8.098, 10.028, 22.154], [5.617, 8.277, 23.916], [7.715, 0.802, 14.085], [9.181, 10.453, 15.157], [4.457, 4.216, 13.032], [5.41, 7.456, 15.838], [5.98, 5.687, 16.133], [1.532, 6.648, 18.436], [2.778, 8.248, 18.844], [8.389, 4.617, 14.284], [4.044, 8.677, 20.133], [3.888, 8.469, 10.859], [9.542, 1.438, 16.72], [1.515, 4.87, 20.349], [7.546, 6.781, 14.163], [7.684, 9.136, 13.692], [1.31, 9.492, 18.18], [10.014, 6.186, 14.431], [10.384, 4.086, 12.089], [1.928, 9.996, 16.082], [5.816, 5.84, 10.147], [6.384, 2.062, 12.916], [2.215, 4.862, 13.172], [8.307, 8.232, 16.572], [2.04, 2.578, 12.031], [2.664, 7.622, 13.194]]}, "structure_after_r2SCAN": {"cell_angstrom": [10.5, 10.5, 29.0], "elements": "O O O Si O Si Si Si Si O O O Si O O Si O O Si O Si O O Si O Si O Si O Si O O O O O Si O O Si O Si O O O O O O Si O O O O O O O Si O Si Si Si Si O Si O O O O O Si O O O O Hf O Hf Hf O O O O O O O O O Hf Hf O O O Hf O Hf O O O O Hf O Hf O O O Hf O Hf Hf O O O O Hf Hf Hf O Hf Hf O Hf O O O Hf Hf Hf O O O Hf O Hf O O O O O O O O Hf O O O Nb O Gd O Nb O Nb Gd O O Nb O O O O O O Gd Gd O O O O O", "tags": "101001111001011111000011000010001111110101010010000100011110101101010100221221221222211121211122222122112111212212211112111122121221112121111222111111111111111111111111", "positions_angstrom": [[3.819, 5.695, 9.249], [8.64, 5.703, 7.313], [2.269, 9.817, 8.996], [5.654, 4.928, 6.504], [6.681, 10.021, 8.613], [5.916, 0.898, 8.912], [3.882, 7.619, 12.206], [1.421, 4.072, 11.909], [1.193, 4.597, 8.984], [6.353, 4.644, 7.95], [8.553, 8.902, 7.195], [3.604, 6.805, 18.146], [1.719, 0.686, 8.294], [8.209, 0.577, 11.981], [9.382, 6.06, 11.146], [9.341, 10.285, 11.189], [4.554, 0.367, 9.589], [0.224, 0.53, 11.557], [2.967, 1.622, 5.725], [2.766, 3.223, 5.414], [8.082, 9.222, 8.693], [2.188, 3.916, 7.783], [8.127, 7.783, 9.455], [1.605, 1.233, 11.16], [8.873, 7.211, 5.166], [7.969, 4.474, 8.16], [9.904, 9.843, 5.154], [2.728, 4.519, 6.368], [1.885, 4.614, 10.449], [0.227, 0.651, 5.695], [0.451, 7.987, 6.536], [4.494, 1.259, 5.232], [8.077, 3.531, 11.704], [9.09, 10.188, 9.568], [7.915, 4.734, 9.722], [4.036, 6.859, 8.235], [1.475, 1.667, 9.572], [6.194, 6.349, 17.887], [8.563, 2.838, 5.772], [7.105, 7.291, 11.635], [8.208, 5.837, 5.743], [6.706, 1.856, 9.958], [2.876, 1.287, 7.319], [5.51, 3.828, 11.115], [8.455, 3.114, 7.386], [5.592, 3.574, 5.638], [5.126, 8.367, 12.99], [9.53, 8.482, 5.982], [0.432, 0.506, 7.311], [6.58, 5.996, 5.695], [1.726, 0.815, 5.033], [4.48, 6.123, 11.961], [4.114, 5.325, 6.629], [0.811, 6.047, 8.322], [7.326, 1.817, 5.357], [8.618, 7.449, 10.969], [2.783, 0.168, 11.418], [6.649, 7.873, 13.139], [3.426, 9.868, 10.171], [1.43, 6.865, 7.07], [6.677, 2.702, 11.368], [1.761, 5.754, 5.919], [9.246, 4.419, 10.803], [10.187, 4.018, 9.413], [8.563, 4.352, 5.087], [5.502, 7.36, 8.205], [5.712, 1.647, 7.471], [7.521, 4.951, 16.212], [5.797, 2.002, 5.9], [9.457, 8.675, 11.614], [2.737, 7.598, 7.7], [9.898, 2.016, 5.391], [7.604, 3.045, 21.841], [9.077, 10.044, 23.225], [0.955, 8.32, 20.05], [9.079, 3.044, 23.225], [1.24, 8.294, 22.122], [9.155, 4.602, 19.714], [-0.127, 4.792, 23.593], [2.353, 6.544, 21.838], [8.269, 2.368, 14.865], [5.074, 6.546, 21.644], [7.932, 1.296, 23.654], [2.681, 4.794, 23.652], [7.602, 6.548, 21.842], [8.973, 8.47, 19.544], [5.067, 2.854, 19.45], [1.287, 6.611, 14.269], [-0.128, 8.295, 23.596], [4.267, 4.711, 16.437], [5.073, 10.045, 21.644], [5.065, 10.196, 19.501], [3.902, 4.558, 19.19], [-0.352, 6.484, 19.562], [-0.174, 3.044, 21.637], [5.121, 1.294, 23.601], [2.355, 3.045, 21.837], [7.932, 8.297, 23.654], [3.827, 3.043, 23.228], [6.212, 8.135, 19.944], [6.49, 1.296, 22.129], [2.68, 1.295, 23.651], [3.99, 1.248, 18.984], [3.234, 9.233, 17.09], [6.492, 4.796, 22.128], [6.308, 3.16, 18.008], [4.967, 6.336, 19.568], [9.011, 8.25, 14.782], [-0.176, 10.043, 21.638], [5.886, 4.734, 14.192], [-0.176, 6.545, 21.639], [7.933, 4.797, 23.653], [4.866, 9.455, 15.922], [6.488, 8.296, 22.131], [1.242, 4.793, 22.122], [0.62, 1.321, 19.922], [2.492, 5.086, 17.644], [-0.232, 10.033, 19.452], [0.555, 8.417, 14.921], [3.824, 10.044, 23.228], [8.668, 6.427, 18.202], [6.297, 1.215, 20.073], [3.533, 10.345, 14.843], [7.682, 4.576, 18.306], [1.241, 1.295, 22.121], [9.078, 6.545, 23.225], [5.913, 9.545, 17.746], [5.122, 4.794, 23.598], [0.492, 1.577, 16.155], [3.825, 6.543, 23.228], [5.076, 3.044, 21.643], [7.487, 8.085, 18.275], [6.368, 4.86, 20.006], [9.14, 3.067, 17.714], [2.68, 8.294, 23.65], [9.015, 0.296, 17.966], [-0.128, 1.296, 23.593], [2.013, 5.815, 15.788], [1.365, 3.531, 17.864], [6.225, 0.306, 15.082], [0.148, 3.248, 19.383], [2.352, 10.045, 21.838], [7.601, 10.046, 21.841], [5.12, 8.294, 23.603], [7.546, 0.776, 13.924], [9.09, 10.467, 14.932], [4.334, 4.066, 12.98], [5.065, 7.496, 15.536], [5.685, 5.739, 15.943], [1.101, 6.646, 18.139], [2.318, 8.255, 18.525], [8.211, 4.642, 14.202], [3.598, 8.724, 19.815], [3.858, 8.395, 10.699], [9.243, 1.524, 16.551], [1.1, 4.916, 20.052], [7.318, 6.828, 14.162], [7.563, 9.149, 13.499], [0.934, 9.592, 17.895], [9.818, 6.261, 14.22], [10.332, 3.981, 12.015], [1.631, 10.179, 15.781], [5.799, 5.839, 10.16], [6.23, 2.039, 12.78], [2.111, 4.872, 13.107], [8.112, 8.336, 16.403], [2.034, 2.542, 12.022], [2.509, 7.643, 12.979]]}, "run_times": ["melt and quench of 2 cells with the learned potential PET-MAD, 64 runs (168 atoms): 2,176 to 6,065 s each on 4 vCPUs (AMD EPYC, Intel Xeon).", "r²SCAN relaxation in VASP, 128 runs (168 atoms): 936 to 8,833 s each on 16 vCPUs (AMD EPYC, Intel Xeon).", "HSE06 single point in VASP, 4 runs (168 atoms): 1,689 to 2,091 s each on 16 vCPUs (AMD EPYC)."]}